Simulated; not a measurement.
{"formula": "C17H14O3", "space_group": "Cmc2_1", "property": "spin–orbit splittings at the band edges", "method": {"name": "r²SCAN with spin–orbit coupling", "program": "dft", "known_error": "In our tests on 11 semiconductors with no atom heavier than tellurium, r²SCAN's split-off energies were typically 5% under the measured ones (in Carrier and Wei, arXiv:cond-mat/0403409), while its gaps are usually too narrow, and its spin splittings have had only one test against measurement (Sakano et al., arXiv:1205.3005)."}, "notes": ["The bands, and so the gap, were made self-consistent with spin–orbit coupling, with no atom moved.", "Coordinates of k are in the reciprocal axes of the conventional cell.", "The remaining notes are on the crystal's structure and ground state.", "In a crystal of molecules, the gap in r²SCAN+rVV10 was typically 35 to 45% narrower than by G₀W₀ in our tests."], "structure": {"cell": {"a": 29.46, "b": 5.97, "c": 6.826}, "sites": [["C", "4a", 0, 0.0192, 0], ["C", "8b", 0.0401, 0.3402, 0.419], ["C", "8b", 0.0423, 0.1214, 0.4911], ["C", "8b", 0.0786, 0.471, 0.3938], ["C", "8b", 0.0849, 0.0383, 0.5394], ["C", "8b", 0.1206, 0.385, 0.4434], ["C", "8b", 0.1243, 0.1666, 0.5157], ["C", "8b", 0.1691, 0.0642, 0.5588], ["C", "8b", 0.2097, 0.2161, 0.5681], ["H", "4a", 0, 0.1257, 0.1297], ["H", "4a", 0, 0.1375, 0.8766], ["H", "8b", 0.0751, 0.3619, 0.8339], ["H", "8b", 0.0884, 0.1308, 0.0954], ["H", "8b", 0.1503, 0.4896, 0.4251], ["H", "8b", 0.203, 0.3633, 0.6585], ["H", "8b", 0.2177, 0.2758, 0.4205], ["H", "8b", 0.2388, 0.1249, 0.6242], ["O", "4a", 0, 0.4392, 0.3653], ["O", "8b", 0.1729, 0.1382, 0.0831]], "relaxed_in": "r²SCAN+rVV10", "starting_structure": "a measured one from the Crystallography Open Database"}, "values": {"r²SCAN_gap_without_the_coupling_eV": 2.91, "r²SCAN_gap_with_the_coupling_eV": 2.91, "valence_top_at": "near k = (0.25, 0.42, 0)", "conduction_bottom_at": "zone-boundary point k = (1, 0, 0)", "valence_spin_splitting_meV": 0, "valence_spin_splitting_coefficient_α_eV_Å": "under 0.05", "conduction_spin_splitting_meV": 0, "conduction_spin_splitting_coefficient_α_eV_Å": "under 0.05"}, "ground_state": {"method": "r²SCAN+rVV10", "program": "dft", "energy_above_hull_meV_per_atom": 186, "magnetic_order": "none"}, "notes_on_the_results": {"notes": ["Without the coupling, neither edge is a threefold level that lies clear of the other bands, so no split-off energy is given.", "Spins at the valence edge: the band's two branches lie within 1 meV of each other. Near the zone-boundary point k = (0.5, 0.5, 0) they have no splitting that is linear in k, or one with a coefficient under 0.05 eV Å.", "Spins at the conduction edge: the band's two branches lie within 1 meV of each other. Near the zone-boundary point k = (1, 0, 0) they have no splitting that is linear in k, or one with a coefficient under 0.05 eV Å.", "The remaining notes are on the crystal's structure and ground state.", "Its volume ends 8% smaller than in the measured structure from which it began. The calculation leaves out thermal and zero-point expansion."]}, "run_times": {"this_property": ["r²SCAN single point, 2 runs (68 atoms): 8 s (20 k-points) and 22 s (80 k-points) on 16 vCPUs (AMD EPYC).", "r²SCAN single point with band energies, 2 runs (68 atoms, 20 k-points): 17 s (bands at 17 k-points) and 23 s (bands at 33 k-points) on 16 vCPUs (AMD EPYC).", "r²SCAN+SOC single point with band energies (68 atoms, 20 k-points, with a search for the band edges over many further k-points): 1.9 min on 16 vCPUs (AMD EPYC).", "Together these used 49 vCPU-minutes."]}}